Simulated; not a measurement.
{"formula": "Ag7Zn2Sn2", "space_group": "Cm", "property": "Mössbauer parameters", "of": {"nucleus": "119Sn"}, "method": {"name": "r²SCAN", "program": "dft", "known_error": "In our tests its isomer shifts missed 27 measured ones by 0.12 mm/s on average, and its splittings were typically a quarter off, and too large for tin(II)."}, "notes": ["The parameters are for atoms at rest. Velocities are for the γ ray of 23.87 keV. The splitting has the sign of eQVzz, for the excited level's tabulated quadrupole moment Q of −132 mb (Stone, IAEA, INDC(NDS)-0833, 2021).", "The isomer shift is against CaSnO₃ or SnO₂, from the density at the nucleus by a straight line that is fitted to the measured shifts of 27 sites. How well it ranks similar crystals hasn't been tested.", "Spin–orbit coupling is left out, which can move the gradients at and beside Sn. In our tests it moved some heavy elements' by next to nothing, and Bi's in Bi₂Se₃ by over half.", "The remaining notes are on the crystal's structure and ground state.", "r²SCAN puts grey tin, the reference for Sn, about 0.1 eV per atom too far below white tin, the metal (against the real difference in Mehl et al., arXiv:2010.07168). So a metal's formation energy can be about 0.1 eV too high for each Sn atom, as our fit to measured intermetallics also finds, with a wide scatter. That changes its energy above the hull only where elemental Sn is a competing phase."], "structure": {"cell": {"a": 8.241, "b": 11.096, "c": 4.856, "beta": 114.74}, "sites": [["Ag", "2a", 0, 0, 0], ["Ag", "4b", 0.0064, 0.1358, 0.5137], ["Ag", "4b", 0.1256, 0.3711, 0.2654], ["Ag", "4b", 0.3162, 0.1285, 0.3885], ["Zn", "2a", 0.3116, 0, 0.8821], ["Zn", "2a", 0.612, 0, 0.7697], ["Sn", "4b", 0.3111, 0.2778, 0.8884]], "relaxed_in": "r²SCAN", "starting_structure": "a calculated one from the Alexandria database"}, "values": {"sites": {"Sn": {"isomer_shift_mm_per_s": 2.08, "quadrupole_splitting_mm_per_s": -0.66, "Vzz_1e21_V_per_m2": 7.8, "asymmetry": 0.39, "Vzz_axis": "at 67° to its shortest bond (to Ag)"}}}, "ground_state": {"method": "r²SCAN", "program": "dft", "energy_above_hull_meV_per_atom": 83, "magnetic_order": "none"}, "notes_on_the_results": {"notes": ["By Löwdin's projections, Sn's valence shell holds 1.69 s and 3.44 p electrons, of which the p orbital along the axis of Vzz holds 1.05 electrons, and the two across it 1.19 each on average. These counts move charge from anions to cations, so they compare only between sites with like neighbours, and to about 0.03 electron. In our tests an imbalance of under 0.2 electron followed the gradient poorly. In a few test crystals an s electron was worth about +3.6 mm/s of shift, and a p electron −0.4."]}, "run_times": {"this_property": ["r²SCAN single point with electric field gradients, 2 runs (11 atoms): 24 s (490 k-points) and 62 s (1,053 k-points) on 16 vCPUs (Intel Xeon).", "r²SCAN single point (11 atoms, 490 k-points): 29 s on 16 vCPUs (AMD EPYC).", "Together these used 31 vCPU-minutes."]}}